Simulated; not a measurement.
{"formula": "Ni3AgZn4", "space_group": "R-3m", "property": "optical response and colour of a metal", "method": {"name": "r²SCAN", "program": "dft", "known_error": "In our tests on 21 metals, its reflectance near 633 nm missed the measured one by 4 percentage points in the median, but by 19 to 28 in copper, TiN and AuAl₂, and in an earlier test by 38 in VN."}, "notes": ["The spectrum is that of independent particles, without local fields or spin–orbit coupling. The free electrons' damping isn't calculated, but taken as 0.1 eV. The transitions between bands are smeared by 0.1 eV, and their lifetimes, which would smooth peaks and dips, are left out.", "A reflectance is a flat surface's at normal incidence, and the colour is that of its mirror reflection in daylight. They and ε are means over polarisations. The film is free-standing and has that mean ε, and the sunlight is AM1.5G. The sphere is far smaller than the wavelength, and a value for a range is a mean over photon energy. The dip is the lowest clear local minimum from 390 to 750 nm, and its place is only rough.", "The lowest plasmon is taken as the first energy at which ε₁ rises through zero with an ε₂ under 2, or under 5 if that zero is sharp. The strongest peak of energy loss can lie far higher. Over 8 eV ε₁ often grazes zero, so the plasmon can be many eV wide, and another zero could have counted. Its energy hasn't been tested against measurement."], "structure": {"cell": {"a": 4.124, "c": 20.446}, "sites": [["Ni", "3a", 0, 0, 0], ["Ni", "6c", 0, 0, 0.2507], ["Ag", "3b", 0, 0, 0.5], ["Zn", "6c", 0, 0, 0.1183], ["Zn", "6c", 0, 0, 0.3705]], "relaxed_in": "r²SCAN", "starting_structure": "a calculated one from the Alexandria database"}, "values": {"unscreened_plasma_energy_of_free_electrons_eV": 6.43, "least_unscreened_plasma_energy_over_polarisations_eV": 6.32, "polarisation_of_plasmon_and_onset": "none, as they are those of the mean ε", "lowest_plasmon_eV": 12.84, "interband_onset_eV": null, "reflectance_percent": {"450 nm": 35, "550 nm": 48, "633 nm": 59, "650 nm": 61}, "permittivity_at_633_nm": {"ε1": -6.2, "ε2": 10}, "dip_in_reflectance": {"wavelength_nm": 440, "reflectance_percent": 35}, "interband_ε2": {"0.5 eV": 41, "0.75 eV": 12, "1 eV": 11, "1.25 eV": 13, "1.5 eV": 13, "2 eV": 9.3, "3 eV": 11, "5 eV": 5.0}, "plasmonic_quality_−ε1/ε2_at_633_nm": 0.63, "colour_CIELAB": {"L*": 75, "a*": 4, "b*": 15, "C*": 15}, "sunlight_absorbed_by_an_opaque_piece_percent": 35, "daylight_through_a_10_nm_film_percent": 43, "width_of_hyperbolic_range_eV": 0.0, "absorption_of_a_small_sphere_in_water_um2_per_um3": {"400 to 700 nm": 23, "700 to 1350 nm": 5.7}, "mean_interband_ε2_from_800_to_2500_nm": 14}, "ground_state": {"method": "r²SCAN", "program": "dft", "energy_above_hull_meV_per_atom": 74, "magnetic_order": "none"}, "notes_on_the_results": {"notes": ["The free electrons' plasma energy is 6.43 eV (6.5 across c and 6.3 along c). The mean ε₁ first rises through zero at 2.53 eV, but with an ε₂ of 8.2 that is too damped to count as a plasmon. The lowest zero that is sharp, or has little loss, is the plasmon at 12.84 eV.", "Up to 8 eV, the mean ε₂ of the transitions between bands has local peaks of 13 at 1.3 eV, 17 at 3.3 eV and 7.2 at 5.8 eV. It is already over 1 at 0.3 eV, the lowest energy that is looked at, so no onset is given. A clear window, in which it stays under 1 just above the plasmon, is looked for only where the plasmon lies under 5 eV.", "Between 0.5 and 5 eV, a small sphere of it in water absorbs with its most prominent peak at 4.74 eV, where its cross-section for each volume is 85 μm² per μm³ and ε is −1.6 + 5.1i for the polarisation that absorbs most. The sphere's plasmon needs ε₁ near −3.5 and a small ε₂.", "From 5.57 eV to 5.79 eV, ε₁ is negative for one polarisation and positive for another, and that is the widest of several such stretches. But to count as hyperbolic it has to be larger in size than ε₂ in both, and no such range is 0.05 eV wide. Within that stretch it comes nearest at 5.65 eV, where ε is 0.53 + 6.9i across c and −0.59 + 7.8i along c."]}, "run_times": {"this_property": ["r²SCAN single point with independent-particle optics (8 atoms, 784 k-points, 111 bands, k·p interpolation between the k-points): 1.7 min on 4 vCPUs (AMD EPYC)."]}}